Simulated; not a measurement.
{"formula": "Na3ScCr2S6", "space_group": "C2/m", "property": "magnetic ground state among collinear orders", "method": {"name": "r²SCAN", "program": "dft", "known_error": "On insulators without a U in our tests, it told rightly whether a magnet has a net moment or is an antiferromagnet in 124 of 135, missed measured ordered moments by 0.4 μB on average, and gave an order to 9 of 22 that really have none. Its competing phases and elements may have used any of our builds. Put on one zero, their energies agreed within 0.13 meV per atom in nine of ten, but about one magnetic run in fifty ended in another state."}, "notes": ["The moments are spins alone, and a site's is that within a sphere whose radius is about 0.4 of its atom's shortest bond.", "A label such as S1 counts that element's sites, in the structure's order."], "caution": "Some of these results are doubtful; see the notes after them.", "values": {"magnetic_order": "antiferromagnetic", "kind_of_order_is_decided_in_this_method": false, "net_moment_μB_per_formula_unit": 0.0, "site_moments_μB": {"Cr": [2.8, -2.8], "S1": [0.04, -0.04], "S2": [0.04, -0.04]}, "list_of_orders": [{"order": "the ground state's order (spins opposed in none of the Cr–Cr pairs at 3.63 Å and all at 6.85 Å)", "energy_meV_per_magnetic_atom": -0.4}, {"order": "parallel spins", "energy_meV_per_magnetic_atom": 0}, {"order": "spins opposed in 1/3 of the Cr–Cr pairs at 3.63 Å and all at 6.85 Å", "energy_meV_per_magnetic_atom": 5.3}, {"order": "spins opposed in 1/3 of the Cr–Cr pairs at 3.63 Å and none at 6.85 Å", "energy_meV_per_magnetic_atom": 5.4}, {"order": "spins opposed in all of the Cr–Cr pairs at 3.63 Å and half at 6.85 Å", "energy_meV_per_magnetic_atom": 18.4}]}, "structure": {"cell": {"a": 6.28, "b": 10.877, "c": 6.856, "beta": 107.83}, "sites": [["Na", "2a", 0, 0, 0], ["Na", "4g", 0, 0.336, 0], ["Sc", "2d", 0, 0.5, 0.5], ["Cr", "4h", 0, 0.1669, 0.5], ["S", "4i", 0.2208, 0, 0.7073], ["S", "8j", 0.2434, 0.3258, 0.707]], "relaxed_in": "r²SCAN", "starting_structure": "a calculated one from the Alexandria database"}, "ground_state": {"method": "r²SCAN", "program": "dft", "energy_above_hull_meV_per_atom": 16}, "notes_on_the_results": {"notes": ["By their coarse meshes of k-points, the list's energies can be several meV off.", "The magnetic order is undecided, since the lowest states are too close to rank with confidence. One of them has a net moment of 6.0 μB per formula unit, and the values are for another. Spins are parallel out to 6.28 Å, and opposed in all of the Cr–Cr pairs at 6.85 Å and in none at 7.25 Å. The spins form alternating (001) layers, 6.5 Å apart.", "This is the lowest state found from 14 collinear starts. The list's distances and energies, per Cr, are from rougher runs with fewer k-points, on the structure relaxed from parallel spins. With the full k-points, and relaxed only where that promised a gain, this state lies 0.4 meV per Cr below parallel spins. Relaxing this order promised next to no gain, so its structure is the one to which the parallel start relaxed. The gap depends on the order: in r²SCAN and on the same k-points, another state, with a net moment of 6.0 μB per formula unit, has a gap that is 0.12 eV narrower. The list leaves out further states, from +5.7 up.", "Without a U, the gap in r²SCAN of a compound with moments on an open d shell can be several times too narrow."]}}